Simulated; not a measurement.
{"formula": "Y4RuSe2", "space_group": "Cmcm", "property": "Bader charges", "method": {"name": "r²SCAN+rVV10, with Bader's analysis of the density", "program": "our DFT code", "known_error": "In our tests on over 100 crystals, our DFT code's and VASP's mean charges of an element differed by 0.01 e in the median, and by about 0.3 e at most, in perchlorates, where our DFT code's match a calculation with all the electrons."}, "notes": ["Sites are numbered by element in the order of the structure's list, and are given only where an element's atoms differ by 0.05 e or more.", "A Bader charge is not an oxidation state: in a salt it's usually smaller, and in an alloy it also counts how the atoms share the space.", "Our own script averages the atoms' charges, and gives any maximum of the density on a bond between two like atoms of a non-metal or metalloid to those atoms.", "Electrons between the atoms, as in an electride, count as an atom's unless the density has a maximum there."], "structure": {"cell": {"a": 3.847, "b": 13.059, "c": 14.05}, "sites": [["Y", "4a", 0, 0, 0], ["Y", "4c", 0, 0.4512, 0.25], ["Y", "8f", 0, 0.2949, 0.6318], ["Ru", "4c", 0, 0.1007, 0.25], ["Se", "8f", 0, 0.3584, 0.0638]], "relaxed_in": "r²SCAN+rVV10", "starting_structure": "a calculated one from the Alexandria database"}, "values": {"mean_charges_e": {"Y": 1.49, "Ru": -2.83, "Se": -1.57}, "charges_of_unlike_sites_e": {"Y1": 1.64, "Y2": 1.4, "Y3": 1.47}, "mean_basin_volumes_Å3": {"Y": 18.5, "Ru": 40.6, "Se": 30.9}}, "ground_state": {"method": "r²SCAN+rVV10", "program": "our DFT code", "energy_above_hull_meV_per_atom": 75, "magnetic_order": "none"}, "run_times": {"this_property": ["Our DFT code, r²SCAN+rVV10 single point with Bader charges (14 atoms, 324 k-points): 20 s on 16 vCPUs (AMD EPYC)."]}}